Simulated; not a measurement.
{"formula": "NH4ScAs2O7", "space_group": "P2_1/c", "property": "elastic stiffness", "method": {"name": "r²SCAN, from the stresses under small strains with the atoms relaxed, at 0 K", "program": "dft", "known_error": "In our tests of r²SCAN on semiconductors and insulators without moments, the bulk modulus was typically 6% from the measured one (167 crystals), and the shear modulus 4%, mostly too high (57)."}, "notes": ["The remaining notes are on the crystal's structure and ground state.", "The gap in r²SCAN is typically 20 to 30% too narrow, by our tests."], "caution": "Some of these results are doubtful; see the notes after them.", "values": {"bulk_modulus_GPa": null, "shear_modulus_GPa": null, "young_modulus_GPa": null, "poisson_ratio": null, "elastically_stable": null, "elastic_constants_GPa": null, "density_g_per_cm3": 3.03}, "structure": {"cell": {"a": 7.826, "b": 10.795, "c": 8.851, "beta": 107.8}, "sites": [["N", "4e", 0.1793, 0.1552, 0.0542], ["H", "4e", 0.1075, 0.1221, 0.1264], ["H", "4e", 0.0989, 0.2122, -0.0314], ["H", "4e", 0.2113, 0.08, -0.0023], ["H", "4e", 0.2967, 0.1964, 0.1214], ["Sc", "4e", 0.238, 0.6055, 0.2591], ["As", "4e", 0.1321, 0.5937, 0.8298], ["As", "4e", 0.4411, 0.6332, 0.6915], ["O", "4e", 0.0054, 0.5153, 0.2749], ["O", "4e", 0.0822, 0.7315, 0.741], ["O", "4e", 0.1467, 0.5964, 0.019], ["O", "4e", 0.306, 0.6121, 0.5075], ["O", "4e", 0.3435, 0.5493, 0.8156], ["O", "4e", 0.3582, 0.0691, 0.776], ["O", "4e", 0.4591, 0.7199, 0.2565]], "relaxed_in": "r²SCAN", "starting_structure": "a measured one from the Crystallography Open Database"}, "ground_state": {"method": "r²SCAN", "program": "dft", "energy_above_hull_meV_per_atom": 20, "magnetic_order": "none"}, "notes_on_the_results": {"notes": ["A strain of about 1% moves atoms by up to 0.61 Å, too far for the stresses to be taken as linear in it, so there are no reliable elastic constants. The crystal is very soft along that motion, or unstable. Atoms of the site H3, counting that element's sites in the structure's order, move furthest, one of them roughly along [111], under the strain ε₂ = −1%, ε₄ = +1.5% (x along a and y in the plane of a and b).", "A linear fit to the stresses all the same gives, in GPa, C₁₁ = 62.9, C₁₂ = 33.6, C₁₃ = 27.9, C₂₂ = 85.2, C₂₃ = 23.2, C₃₃ = 114, C₄₄ = 9.3, C₅₅ = 19.7, C₆₆ = 38.6, C₁₅ = 6.9, C₂₅ = 10.2, C₃₅ = 1.2, C₄₆ = −9.5 (atoms relaxed under strains of about 1%, x along a and y in the plane of a and b). Hill's mean of those gives a bulk modulus of 46.0 GPa and a shear modulus of 20.7 GPa. These numbers may be far off, and don't count as results.", "The remaining notes are on the crystal's structure and ground state.", "Learned potentials relaxed some other structures of this formula and put them higher, and DFT didn't calculate them, so one may still be lower."]}, "run_times": {"this_property": ["r²SCAN relaxation in a fixed cell for the elastic constants, 8 runs (60 atoms, 36 k-points): from 91 s (8 steps) to 3.6 min (11 steps) on 16 vCPUs (Intel Xeon), summing to 19 min."]}}